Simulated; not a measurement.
{"formula": "SrAu2Al2", "space_group": "P4/nmm", "property": "surface energy and work function", "of": {"face": "(0 0 1)", "terminations": ["half a plane of Sr, with Al at 1.31 Å beneath it as cut", "half a plane of Sr, with Au at 1.28 Å beneath it as cut"]}, "method": {"name": "r²SCAN on a slab", "program": "dft", "known_error": "In our r²SCAN tests, work functions were 0.2 eV too low on average and up to 0.7 (37 faces of 16 crystals), and five elements' mean surface energies within 21% of measurement; compounds' are untested."}, "notes": ["The surface stress is rough: in our test on one face of a metal, it went from 0.8 to 1.9 N/m with the mesh and the thickness.", "The cut leaves half of one plane on each side, and a face that ends in a whole plane can have very different values.", "The cut breaks 19.9 Sr–Al (3.43 to 3.47 Å), 19.9 Sr–Au (3.42 to 3.46 Å) and 5.0 Au–Al (2.59 Å) bonds per nm², for the two new faces together.", "The slab's two sides differ, so its energy and stress are their means, and any pair of numbers is in the order of the terminations.", "The slab is bare and stoichiometric. A learned potential (PET-OMat) chose its cut and starting positions, from which r²SCAN relaxed it, with its middle held. A reconstruction may have been missed, and no other thickness was tried.", "The values leave out spin–orbit coupling.", "The remaining notes are on the crystal's structure and ground state.", "A real form can lie above another if it is made at high pressure or temperature. DFT can also misrank two forms, as r²SCAN puts rutile above anatase, and hcp Co above bcc."], "caution": "The crystal's structure or ground state is in some doubt; see the notes after the results.", "structure": {"origin_choice": 2, "cell": {"a": 4.486, "c": 10.556}, "sites": [["Sr", "2c", 0.25, 0.25, 0.2491], ["Au", "2a", 0.75, 0.25, 0], ["Au", "2c", 0.25, 0.25, 0.6295], ["Al", "2b", 0.75, 0.25, 0.5], ["Al", "2c", 0.25, 0.25, 0.8753]], "relaxed_in": "r²SCAN", "starting_structure": "a calculated one from the Materials Project", "slab": {"atoms": 20, "thickness_A": 10.6, "surface_cell": {"a": 4.49, "b": 8.97, "gamma": 90.0}}}, "values": {"mean_surface_energy_J_per_m2": 1.1, "work_function_eV": [2.37, 2.29], "mean_tensile_surface_stress_averaged_over_directions_N_per_m": -0.3, "outer_atoms_move_out_from_slab_middle_A": [{"Sr": -0.27}, {"Sr": -0.21}]}, "ground_state": {"method": "r²SCAN", "program": "dft", "energy_above_hull_meV_per_atom": 8, "magnetic_order": "none"}, "notes_on_the_results": {"notes": ["Another cut of this face gives 1.04 J/m², as the mean of its two sides.", "The remaining notes are on the crystal's structure and ground state.", "The crystal lies 8 meV per atom above another structure of this formula, one from OQMD in space group I4/mmm."]}, "run_times": {"this_property": ["The learned potential PET-OMat, first guess at the structure, which DFT may not use (10 atoms): 9 s on 4 vCPUs (AMD EPYC).", "The learned potential PET-OMat, screening and relaxations of candidate slabs, 3 runs (at most 112 atoms): from 29 s (1 face) to 4.3 min (13 faces) on 16 vCPUs, summing to 5.3 min.", "r²SCAN relaxation in a fixed cell, 4 runs (cell with vacuum): from 14 s (10 atoms, 81 k-points, 4 steps) to 58 s (40 atoms, 18 k-points, 6 steps) on 16 vCPUs (AMD EPYC), summing to 2.4 min.", "r²SCAN single point, 7 runs: from 11 s (10 atoms, 1,183 k-points) to 55 s (40 atoms, 45 k-points, cell with vacuum) on 16 vCPUs (AMD EPYC), summing to 3.9 min.", "r²SCAN single point (10 atoms, 169 k-points, cell with vacuum): 26 s on 4 vCPUs (AMD EPYC).", "Together these used 3.1 vCPU-hours.", "These runs were for 4 cuts of its faces together."]}}